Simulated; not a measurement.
{"formula": "CsSnSbI6", "space_group": "P312", "property": "orbital make-up of the electronic states", "method": {"name": "r²SCAN+rVV10, with Löwdin's projections of the states", "program": "our DFT code", "known_error": "In our tests on 61 crystals, our DFT code and VASP agreed within 0.05 eV on a centre and 1 point on a share nine times in ten, but another choice of orbitals often changes a share by 10 to 60% of itself, and typically moves a centre by 0.1 eV, or by 0.3 for an early metal's d and 0.7 for a metal's p."}, "notes": ["Our DFT code projects the states on free atoms' orbitals, made orthogonal by Löwdin's method, and our own script averages over energy, so counts and shares are approximate.", "A shell's centre is the mean energy of the middle 80% of its filled states, over all its element's atoms, and its marks are the means around their 10% and 90% points. Its count includes its share of the bonds, so a formally empty shell has one too.", "Energies are from the valence-band top, and states are counted down to −17 eV. A shell may have gaps between its marks, so its centre is a mean and needn't be a level. Weight in a distant band can pull a mark far out, and the centre too.", "The shares of the highest filled and the lowest empty state are means over any states that are degenerate with them. Those within 0.3 eV can differ, since a flatter band nearby can outweigh that state.", "The rest of the states lies in shells that aren't named, such as most elements' outer s, or in no orbital, as between the atoms. Most metals' empty p shells aren't projected on, so their neighbours' counts and shares take in part of that weight.", "The empty d shell of Cs isn't projected on, so the other atoms' shares take in part of that weight.", "These states are calculated without spin–orbit coupling, which would split Cs 5p, I 5p, Sb 5p and Sn 5p.", "The remaining notes are on the crystal's structure and ground state.", "The gap of a halide in r²SCAN+rVV10 is typically 25 to 35% too narrow, by our tests.", "With spin–orbit coupling a gap in r²SCAN+rVV10 is usually too narrow, so it needn't be nearer the real one than the gap without."], "values": {"filled_shells": {"Cs 5p": {"electrons_per_atom": 6.0, "centre_eV": -7.84, "lower_mark_eV": -7.9, "upper_mark_eV": -7.8}, "Sn 5s": {"electrons_per_atom": 2.0, "centre_eV": -5.05, "lower_mark_eV": -7.5, "upper_mark_eV": -0.1}, "Sn 5p": {"electrons_per_atom": 1.7, "centre_eV": null, "lower_mark_eV": null, "upper_mark_eV": -1.9}, "Sb 5s": {"electrons_per_atom": 2.0, "centre_eV": -8.27, "lower_mark_eV": -12.2, "upper_mark_eV": -0.8}, "Sb 5p": {"electrons_per_atom": 2.4, "centre_eV": null, "lower_mark_eV": null, "upper_mark_eV": -2.9}, "I 5p": {"electrons_per_atom": 5.3, "centre_eV": -1.73, "lower_mark_eV": -3.6, "upper_mark_eV": -0.7}}, "shares_within_0.3_eV_of_the_valence_band_top_percent": {"I 5p": 75, "Sn 5s": 23, "the rest": 2}, "shares_within_0.3_eV_of_the_conduction_band_bottom_percent": {"Sb 5p": 51, "I 5p": 31, "Sn 5p": 9, "the rest": 10}, "shares_of_the_highest_filled_state_percent": {"I 5p": 76, "Sn 5s": 23, "the rest": 1}, "shares_of_the_lowest_empty_state_percent": {"Sb 5p": 55, "I 5p": 30, "Sn 5p": 4, "the rest": 12}}, "structure": {"cell": {"a": 8.015, "c": 7.981}, "sites": [["Cs", "1a", 0, 0, 0], ["Sn", "1d", "1/3", "2/3", 0.5], ["Sb", "1f", "2/3", "1/3", 0.5], ["I", "6l", 0.3876, 0.0128, 0.7299]], "relaxed_in": "r²SCAN+rVV10", "starting_structure": "a calculated one from the Alexandria database"}, "ground_state": {"method": "r²SCAN+rVV10", "program": "our DFT code", "energy_above_hull_meV_per_atom": 70, "magnetic_order": "none"}, "notes_on_the_results": {"notes": ["Part of Sn 5p lies far down, among the s bands, which pull its lower mark down to −11.4 eV, and can pull its centre too, which comes out at −3.48 eV, so neither is given as a value.", "Part of Sb 5p lies far down, among the s bands, which pull its lower mark down to −10.0 eV, and can pull its centre too, which comes out at −3.98 eV, so neither is given as a value.", "The highest energy at which Cs 5p holds most of the states is −7.75 eV, and the next band begins 1.45 eV above that."]}, "run_times": {"this_property": ["Our DFT code, r²SCAN+rVV10 single point with density of states (9 atoms, 4×4×4 k-mesh, 448-point k-mesh for the density of states): 55 s on 16 vCPUs (Intel Xeon)."]}}